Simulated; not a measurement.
{"series": "The ions of PtBrₙ(CO)2, in the gas", "what_changes": "the number of Br ligands, n", "about": "These values are gathered from the members' own records, and the series may have further members that aren't given here. A pair of members is compared in the methods that have both. The methods disagree on it if two put it in opposite orders, each by more than any stated margin, and it's otherwise too close to tell if one is within that margin. Signs are counted likewise. A percentage is null where the mean size is within the margin. Agreement between methods doesn't show that they're right.", "quantities": [{"quantity": "the vertical ionisation energy, in eV", "methods_and_checks": ["Single points in PySCF, in a triple-zeta basis with diffuse functions (quadruple zeta for CCSD(T)), on ωB97X-D3(BJ) structures, with a shared spin–orbit shift and, unless the value is vertical, zero-point energy. A member may never have been made. The check that follows covers only the members that are marked as within it. On 24 measured vertical ionisation energies of transition metals' compounds (d⁰ and d¹⁰ halides and oxides, metallocenes and two carbonyls), ωB97M-V is off by a mean of 0.22 eV (2.3%), which passes the limit of 5% that was set beforehand, as do its trends."], "members": [{"member": "Pt(CO)2", "ωB97M-V": 8.68, "PBE0-D3(BJ)": 8.91, "r²SCAN-D4": 9.14, "B2GP-PLYP-D3(BJ)": 9.07, "CCSD(T)": 9.01}, {"member": "PtBr(CO)2", "ωB97M-V": 8.64, "PBE0-D3(BJ)": 8.62, "r²SCAN-D4": 8.61, "B2GP-PLYP-D3(BJ)": 8.56, "CCSD(T)": 8.5}, {"member": "PtBr2(CO)2", "ωB97M-V": 9.62, "PBE0-D3(BJ)": 9.41, "r²SCAN-D4": 9.34, "B2GP-PLYP-D3(BJ)": 9.52, "CCSD(T)": 9.61}], "agreement": {"margin": 0.05, "all methods": {"on_each_member's_sign": {"agree": 3, "disagree": 0}, "on_each_pair's_order": {"agree": 2, "disagree": 0, "too_close_to_tell": 1}}, "PBE0-D3(BJ) against ωB97M-V": {"on_each_member's_sign": {"agree": 3, "disagree": 0}, "on_each_pair's_order": {"agree": 2, "disagree": 0, "too_close_to_tell": 1}, "mean_difference": 0.0, "mean_absolute_difference_as_percent_of_the_mean_size": 1.7, "mean_absolute_difference_in_changes_between_members_as_percent_of_their_mean_size": 44.9}, "r²SCAN-D4 against ωB97M-V": {"on_each_member's_sign": {"agree": 3, "disagree": 0}, "on_each_pair's_order": {"agree": 2, "disagree": 0, "too_close_to_tell": 1}, "mean_difference": 0.05, "mean_absolute_difference_as_percent_of_the_mean_size": 2.9, "mean_absolute_difference_in_changes_between_members_as_percent_of_their_mean_size": 75.5}, "B2GP-PLYP-D3(BJ) against ωB97M-V": {"on_each_member's_sign": {"agree": 3, "disagree": 0}, "on_each_pair's_order": {"agree": 2, "disagree": 0, "too_close_to_tell": 1}, "mean_difference": 0.07, "mean_absolute_difference_as_percent_of_the_mean_size": 2.1, "mean_absolute_difference_in_changes_between_members_as_percent_of_their_mean_size": 50.0}, "CCSD(T) against ωB97M-V": {"on_each_member's_sign": {"agree": 3, "disagree": 0}, "on_each_pair's_order": {"agree": 2, "disagree": 0, "too_close_to_tell": 1}, "mean_difference": 0.06, "mean_absolute_difference_as_percent_of_the_mean_size": 1.8, "mean_absolute_difference_in_changes_between_members_as_percent_of_their_mean_size": 48.0}}}, {"quantity": "the adiabatic ionisation energy, in eV", "methods_and_checks": ["Single points in PySCF, in a triple-zeta basis with diffuse functions (quadruple zeta for CCSD(T)), on ωB97X-D3(BJ) structures, with a shared spin–orbit shift and, unless the value is vertical, zero-point energy. A member may never have been made. Each ion has the lowest form that any start reached. Other isomers weren't searched for, and may lie lower. The check that follows covers only the members that are marked as within it. On 23 measured adiabatic ionisation energies of transition metals' compounds (small oxides, carbonyls, Cp compounds and three monofluorides), ωB97M-V is off by a mean of 0.22 eV (2.9%), which passes the limit of 5% that was set beforehand, as do its trends."], "members": [{"member": "Pt(CO)2", "note": "It's within the check. ωB97M-V is 0.38 eV from CCSD(T) for this value, so the main value is unsure.", "ωB97M-V": 8.71, "PBE0-D3(BJ)": 9.01, "r²SCAN-D4": 9.3, "B2GP-PLYP-D3(BJ)": 9.17, "CCSD(T)": 9.09}, {"member": "PtBr(CO)2", "ωB97M-V": 8.36, "PBE0-D3(BJ)": 8.37, "r²SCAN-D4": 8.42, "B2GP-PLYP-D3(BJ)": 8.32, "CCSD(T)": 8.3}, {"member": "PtBr2(CO)2", "ωB97M-V": 9.15, "PBE0-D3(BJ)": 9.09, "r²SCAN-D4": 9.16, "B2GP-PLYP-D3(BJ)": 9.19, "CCSD(T)": 9.24}], "agreement": {"margin": 0.05, "all methods": {"on_each_member's_sign": {"agree": 3, "disagree": 0}, "on_each_pair's_order": {"agree": 2, "disagree": 1}}, "PBE0-D3(BJ) against ωB97M-V": {"on_each_member's_sign": {"agree": 3, "disagree": 0}, "on_each_pair's_order": {"agree": 3, "disagree": 0}, "mean_difference": 0.0833, "mean_absolute_difference_as_percent_of_the_mean_size": 1.4, "mean_absolute_difference_in_changes_between_members_as_percent_of_their_mean_size": 45.6}, "r²SCAN-D4 against ωB97M-V": {"on_each_member's_sign": {"agree": 3, "disagree": 0}, "on_each_pair's_order": {"agree": 2, "disagree": 1}, "mean_difference": 0.22, "mean_absolute_difference_as_percent_of_the_mean_size": 2.5, "mean_absolute_difference_in_changes_between_members_as_percent_of_their_mean_size": 73.4}, "B2GP-PLYP-D3(BJ) against ωB97M-V": {"on_each_member's_sign": {"agree": 3, "disagree": 0}, "on_each_pair's_order": {"agree": 2, "disagree": 0, "too_close_to_tell": 1}, "mean_difference": 0.153, "mean_absolute_difference_as_percent_of_the_mean_size": 2.1, "mean_absolute_difference_in_changes_between_members_as_percent_of_their_mean_size": 63.3}, "CCSD(T) against ωB97M-V": {"on_each_member's_sign": {"agree": 3, "disagree": 0}, "on_each_pair's_order": {"agree": 3, "disagree": 0}, "mean_difference": 0.137, "mean_absolute_difference_as_percent_of_the_mean_size": 2.0, "mean_absolute_difference_in_changes_between_members_as_percent_of_their_mean_size": 55.7}}}, {"quantity": "the adiabatic electron affinity, in eV", "methods_and_checks": ["Single points in PySCF, in a triple-zeta basis with diffuse functions (quadruple zeta for CCSD(T)), on ωB97X-D3(BJ) structures, with a shared spin–orbit shift and, unless the value is vertical, zero-point energy. A member may never have been made. Each ion has the lowest form that any start reached. Other isomers weren't searched for, and may lie lower. The check that follows covers only the members that are marked as within it. On 36 measured adiabatic electron affinities of transition metals' compounds (mostly oxides and carbonyls, with only two halides), ωB97M-V is off by a mean of 0.20 eV (9.8%), which passes the limit of 12% that was set beforehand, as do its trends."], "members": [{"member": "Pt(CO)2", "ωB97M-V": 0.83, "PBE0-D3(BJ)": 1.06, "r²SCAN-D4": 1.19, "B2GP-PLYP-D3(BJ)": 0.88, "CCSD(T)": 0.85}, {"member": "PtBr(CO)2", "ωB97M-V": 3.07, "PBE0-D3(BJ)": 3.14, "r²SCAN-D4": 3.21, "B2GP-PLYP-D3(BJ)": 3.36, "CCSD(T)": 3.22}, {"member": "PtBr2(CO)2", "ωB97M-V": 2.03, "PBE0-D3(BJ)": 2.02, "r²SCAN-D4": 2.06, "B2GP-PLYP-D3(BJ)": 1.94, "CCSD(T)": 1.92}], "agreement": {"margin": 0.05, "all methods": {"on_each_member's_sign": {"agree": 3, "disagree": 0}, "on_each_pair's_order": {"agree": 3, "disagree": 0}}, "PBE0-D3(BJ) against ωB97M-V": {"on_each_member's_sign": {"agree": 3, "disagree": 0}, "on_each_pair's_order": {"agree": 3, "disagree": 0}, "mean_difference": 0.0967, "mean_absolute_difference_as_percent_of_the_mean_size": 5.2, "mean_absolute_difference_in_changes_between_members_as_percent_of_their_mean_size": 10.7}, "r²SCAN-D4 against ωB97M-V": {"on_each_member's_sign": {"agree": 3, "disagree": 0}, "on_each_pair's_order": {"agree": 3, "disagree": 0}, "mean_difference": 0.177, "mean_absolute_difference_as_percent_of_the_mean_size": 8.9, "mean_absolute_difference_in_changes_between_members_as_percent_of_their_mean_size": 14.7}, "B2GP-PLYP-D3(BJ) against ωB97M-V": {"on_each_member's_sign": {"agree": 3, "disagree": 0}, "on_each_pair's_order": {"agree": 3, "disagree": 0}, "mean_difference": 0.0833, "mean_absolute_difference_as_percent_of_the_mean_size": 7.3, "mean_absolute_difference_in_changes_between_members_as_percent_of_their_mean_size": 17.0}, "CCSD(T) against ωB97M-V": {"on_each_member's_sign": {"agree": 3, "disagree": 0}, "on_each_pair's_order": {"agree": 3, "disagree": 0}, "mean_difference": 0.02, "mean_absolute_difference_as_percent_of_the_mean_size": 4.7, "mean_absolute_difference_in_changes_between_members_as_percent_of_their_mean_size": 11.6}}}, {"quantity": "the peak of the total cross section for ionisation by electrons, in Å²", "methods_and_checks": ["The binary-encounter-Bethe (BEB) model, on PySCF's Hartree–Fock orbitals with its threshold moved to DFT's ionisation energy, or on G₀W₀'s levels from ωB97X-D3(BJ). Both have core potentials beyond Ne. On 1 measured peak cross section of a transition metal's compound, BEB on Hartree–Fock's levels is off by 0.30 Å² (2.0%), but that is too few to judge."], "members": [{"member": "Pt(CO)2", "BEB on Hartree–Fock's levels": 11.3, "BEB on G₀W₀'s levels": 13.3}, {"member": "PtBr(CO)2", "BEB on Hartree–Fock's levels": 14.0, "BEB on G₀W₀'s levels": 16.5}, {"member": "PtBr2(CO)2", "BEB on Hartree–Fock's levels": 17.5, "BEB on G₀W₀'s levels": 20.4}], "agreement": {"BEB on G₀W₀'s levels against BEB on Hartree–Fock's levels": {"on_each_member's_sign": {"agree": 3, "disagree": 0}, "on_each_pair's_order": {"agree": 3, "disagree": 0}, "mean_difference": 2.47, "mean_absolute_difference_as_percent_of_the_mean_size": 17.3, "mean_absolute_difference_in_changes_between_members_as_percent_of_their_mean_size": 14.5}}}, {"quantity": "the mean static electronic polarisability, in Å³", "methods_and_checks": ["ωB97M-V without its VV10 term, in PySCF, with all electrons in x2c-TZVPPall and diffuse functions. The polarisability is the electronic part alone, from the dipole in small static fields. The check that follows covers only the members that are marked as within it. On 16 measured polarisabilities (of hydrides, halides, three metallocenes and OsO4), ωB97M-V is off by a mean of 0.31 Å³ (3.6%), which passes the limit of 6% that was set beforehand, as do its trends."], "members": [{"member": "Pt(CO)2", "ωB97M-V": 10.4}, {"member": "PtBr(CO)2", "ωB97M-V": 13.5}, {"member": "PtBr2(CO)2", "ωB97M-V": 16.3}]}]}